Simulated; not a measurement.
{"formula": "ScAl", "space_group": "Pm-3m", "property": "relaxed structure and ground state", "method": {"name": "rVV10", "program": "VASP 6.6.1", "in_general": "The crystal is relaxed with density functional theory in VASP, a plane-wave PAW code, using rVV10, a nonlocal van der Waals functional, with spin. DFT starts from a learned potential's guess (PET-MAD or PET-OMat) where that lies near the starting structure, and from the starting structure too where the guess goes far. A few collinear magnetic orders are tried wherever a moment survives, and the relaxation keeps the starting symmetry unless such an order lowers it. All this is at 0 K, for perfectly ordered crystals, without zero-point energy, spin–orbit coupling or a Hubbard U. VASP gives the energies, forces and stresses, and our own optimiser moves the atoms and the cell, with the stress corrected for the finite cutoff."}, "values": {"volume_Å3_per_atom": 19.13, "density_g_per_cm3": 3.12, "formation_energy_eV_per_atom": -0.448, "band_gap_eV": 0.0, "magnetic_order": "none"}, "structure": {"cell": {"a": 3.37}, "sites": [["Sc", "1a", 0, 0, 0], ["Al", "1b", 0.5, 0.5, 0.5]], "relaxed_in": "rVV10", "starting_structure": "a calculated one from the Materials Project", "before_relaxation": {"space_group": "Pm-3m", "cell": {"a": 3.37}, "sites": [["Sc", "1a", 0, 0, 0], ["Al", "1b", 0.5, 0.5, 0.5]]}}, "notes_on_the_results": {"notes": ["Relaxed ScAl: space group Pm-3m, 2 atoms in the primitive cell, 19.13 Å³ per atom, 3.12 g/cm³", "Neighbours: Sc has 8 Al at 2.92 Å and 6 Sc at 3.37 Å. Al has 8 Sc at 2.92 Å [cube]. The shortest Al–Al distance is 3.37 Å.", "Formation energy: −0.448 eV per atom, from hcp Sc (space group P6_3/mmc) and fcc Al (space group Fm-3m).", "Magnetism: no moments. No lower state came from starting with parallel spins.", "Band gap (rVV10): none, so it is a metal. The density of states at the Fermi level, averaged over about 0.1 eV, is 0.40 per eV per atom."]}, "run_times": {"this_calculation": ["VASP, rVV10 single point, 3 runs (2 atoms, light settings): from 11 s (108 k-points, spin-polarised) to 14 s (11×11×11 k-mesh, spin-polarised) on 16 vCPUs (AMD EPYC), summing to 36 s.", "The learned potential PET-OMat, finite-difference Hessian to precondition DFT's relaxation, 2 runs (2 atoms): 7 to 9 s each on 4 vCPUs (AMD EPYC).", "VASP, rVV10 relaxation, 2 runs (2 atoms, 3 steps): 31 s (1,372 k-points) and 43 s (2,916 k-points) on 16 vCPUs (AMD EPYC).", "VASP, rVV10 single point with band energies (2 atoms, 1,024 k-points, bands at 118 k-points): 22 s on 16 vCPUs (AMD EPYC).", "Together these used 36 vCPU-minutes."]}}